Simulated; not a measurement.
{"formula": "Fe4Al13", "space_group": "C2/m", "property": "sound speeds, the Debye temperature, and rough estimates of the thermal conductivity", "method": {"name": "Christoffel's equation for sound, starting from the crystal as relaxed in LAK", "program": "VASP 6.6.1", "in_general": "The elastic constants, from strained cells in the ground state's own method, give the speeds and the Debye temperature. Cahill's model gives the conductivity of a glass, and Slack's formula a rough one for the crystal, with no scattering calculated and the anharmonicity guessed from Poisson's ratio. In our test on 51 measured crystals, with r²SCAN's elastic constants, Slack's was typically off by a factor of 2.6, either way. The ground state's own program gives the stresses. Our own scripts fit the elastic constants to them, and apply the published formulas."}, "values": {"longitudinal_sound_speed_of_a_polycrystal_in_km/s": null, "shear_sound_speed_of_a_polycrystal_in_km/s": null, "Debye_mean_of_the_sound_speeds_in_km/s": null, "highest_sound_speed_in_any_direction_in_km/s": null, "lowest_sound_speed_in_any_direction_in_km/s": null, "acoustic_impedance_of_a_polycrystal_in_MRayl": null, "Debye_temperature_from_the_elastic_constants_in_K": null, "least_lattice_thermal_conductivity_at_300_K_by_Cahill's_model_in_W/(m_K)": null, "lattice_thermal_conductivity_at_300_K_by_Slack's_formula_in_W/(m_K)": null}, "structure": {"cell": {"a": 15.59, "b": 8.071, "c": 12.442, "beta": 107.88}, "sites": [["Fe", "4i", 0.0962, 0, 0.5152], ["Fe", "4i", 0.0998, 0, 0.8748], ["Fe", "4i", 0.4109, 0, 0.5135], ["Fe", "4i", 0.4161, 0, 0.1193], ["Fe", "8j", 0.181, 0.2991, 0.2231], ["Al", "2a", 0, 0, 0], ["Al", "4h", 0, 0.2502, 0.5], ["Al", "4i", 0.0182, 0, 0.6713], ["Al", "4i", 0.1731, 0, 0.2169], ["Al", "4i", 0.1905, 0, 0.7274], ["Al", "4i", 0.2613, 0, 0.5489], ["Al", "4i", 0.2638, 0, 0.9621], ["Al", "4i", 0.4194, 0, 0.7145], ["Al", "4i", 0.426, 0, 0.9204], ["Al", "4i", 0.4291, 0, 0.3249], ["Al", "8j", 0.0092, 0.2306, 0.1683], ["Al", "8j", 0.1349, 0.2071, 0.3902], ["Al", "8j", 0.1383, 0.2132, 0.0231], ["Al", "8j", 0.179, 0.2815, 0.8349], ["Al", "8j", 0.1872, 0.2874, 0.6112]], "relaxed_in": "LAK", "starting_structure": "a calculated one from the Materials Project"}, "notes_on_the_results": {"notes": ["Sound, from the elastic constants by VASP's LAK: not settled. The unstrained cell, against which a magnet's strained cells are checked, couldn't be calculated."]}, "run_times": {"this_calculation": ["The learned potential PET-OMat, finite-difference Hessian to precondition DFT's relaxation, 9 runs (51 atoms): 15 to 23 s each on 4 vCPUs (Intel Xeon), summing to 2.8 min.", "VASP, LAK relaxation in a fixed cell for the elastic constants, 8 runs (51 atoms, 144 k-points, spin-polarised): from 7.3 h (10 steps) to 12 h (9 steps) on 32 vCPUs, summing to 73 h.", "VASP, LAK relaxation in a fixed cell for the elastic constants, unfinished (51 atoms, 144 k-points, spin-polarised): 17 h on 32 vCPUs (AMD EPYC).", "VASP, LAK single point for the elastic constants (51 atoms, 144 k-points, spin-polarised): 2.0 h on 32 vCPUs (AMD EPYC).", "Together these used 2946 vCPU-hours."]}}